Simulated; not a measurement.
{"formula": "C14H10Br2HgN4S2", "space_group": "C2/c", "property": "orbital make-up of the electronic states", "method": {"name": "r²SCAN+rVV10, with Löwdin's projections of the states", "program": "our DFT code", "known_error": "In our tests on 61 crystals, our DFT code and VASP agreed within 0.05 eV on a centre and 1 point on a share nine times in ten, but another choice of orbitals often changes a share by 10 to 60% of itself, and typically moves a centre by 0.1 eV, or by 0.3 for an early metal's d and 0.7 for a metal's p."}, "notes": ["Our DFT code projects the states on free atoms' orbitals, made orthogonal by Löwdin's method, and our own script averages over energy, so counts and shares are approximate.", "A shell's centre is the mean energy of the middle 80% of its filled states, over all its element's atoms, and its marks are the means around their 10% and 90% points. Its count includes its share of the bonds, so a formally empty shell has one too.", "Energies are from the valence-band top, and states are counted down to −12 eV, or −17 for Hg 5d. A shell may have gaps between its marks, so its centre is a mean and needn't be a level. Weight in a distant band can pull a mark far out, and the centre too.", "The shares of the highest filled and the lowest empty state are means over any states that are degenerate with them. Those within 0.3 eV can differ, since a flatter band nearby can outweigh that state.", "The rest of the states lies in shells that aren't named, such as most elements' outer s, or in no orbital, as between the atoms. Most metals' empty p shells aren't projected on, so their neighbours' counts and shares take in part of that weight.", "These states are calculated without spin–orbit coupling, which would split Br 4p and Hg 5d.", "The remaining notes are on the crystal's structure and ground state.", "The gap in r²SCAN+rVV10 is typically 20 to 30% too narrow, by our tests."], "caution": "Some of these results are doubtful; see the notes after them.", "structure": {"cell": {"a": 16.165, "b": 12.366, "c": 9.738, "beta": 117.42}, "sites": [["Hg", "4e", 0, 0.2438, 0.25], ["C", "8f", 0.031, 0.0943, 0.827], ["C", "8f", 0.0598, 0.1957, 0.8986], ["C", "8f", 0.1035, 0.4842, 0.2308], ["C", "8f", 0.1473, 0.3387, 0.1338], ["C", "8f", 0.1556, 0.4457, 0.6906], ["C", "8f", 0.2043, 0.4022, 0.095], ["C", "8f", 0.207, 0.4872, 0.6212], ["N", "8f", 0.0303, 0.2888, 0.8252], ["N", "8f", 0.0976, 0.3782, 0.2003], ["H", "8f", 0.0569, 0.0197, 0.8915], ["H", "8f", 0.0659, 0.4855, 0.7903], ["H", "8f", 0.1552, 0.3601, 0.7129], ["H", "8f", 0.2435, 0.3654, 0.0421], ["H", "8f", 0.2485, 0.4345, 0.5881], ["S", "8f", 0.1387, 0.1972, 0.0979], ["Br", "8f", 0.1307, 0.1789, 0.5072]], "relaxed_in": "r²SCAN+rVV10", "starting_structure": "a measured one from the Crystallography Open Database"}, "values": {"filled_shells": {"Hg 5d": {"electrons_per_atom": 10.0, "centre_eV": -5.57, "lower_mark_eV": -6.0, "upper_mark_eV": -3.9}, "C 2p": {"electrons_per_atom": 2.7, "centre_eV": -5.26, "lower_mark_eV": -10.0, "upper_mark_eV": -1.6}, "N 2p": {"electrons_per_atom": 3.5, "centre_eV": -4.32, "lower_mark_eV": -10.1, "upper_mark_eV": -0.7}, "H 1s": {"electrons_per_atom": 0.7, "centre_eV": -6.19, "lower_mark_eV": -10.4, "upper_mark_eV": -3.4}, "S 3p": {"electrons_per_atom": 3.9, "centre_eV": -3.12, "lower_mark_eV": -7.3, "upper_mark_eV": -0.3}, "Br 4p": {"electrons_per_atom": 5.6, "centre_eV": -1.16, "lower_mark_eV": -3.2, "upper_mark_eV": -0.6}}, "shares_within_0.3_eV_of_the_valence_band_top_percent": {"S 3p": 55, "N 2p": 17, "C 2p": 17, "Br 4p": 8, "Hg 5d": 2, "the rest": 2}, "shares_within_0.3_eV_of_the_conduction_band_bottom_percent": {"C 2p": 43, "N 2p": 28, "Br 4p": 7, "S 3p": 2, "H 1s": 1, "the rest": 20}, "shares_of_the_highest_filled_state_percent": {"S 3p": 53, "C 2p": 17, "N 2p": 15, "Br 4p": 12, "Hg 5d": 3, "the rest": 1}, "shares_of_the_lowest_empty_state_percent": {"C 2p": 47, "N 2p": 37, "Br 4p": 3, "H 1s": 1, "the rest": 12}}, "ground_state": {"method": "r²SCAN+rVV10", "program": "our DFT code", "energy_above_hull_meV_per_atom": 319, "magnetic_order": "none"}, "notes_on_the_results": {"notes": ["What a shell has below the lowest energy that is counted, as in the 2s bands of N, O and F, is left out, so its count can be short. That limit may run through a band here, so the marks and centres of C 2p, N 2p and H 1s may depend on it."]}, "run_times": {"this_property": ["Our DFT code, r²SCAN+rVV10 single point with density of states (66 atoms, 3×3×3 k-mesh, 252-point k-mesh for the density of states): 4.2 min on 16 vCPUs (AMD EPYC)."]}}